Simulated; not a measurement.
{"material": "Au(111) on LiF(001) (rock salt structure)", "family": "metal films on oxides and halides", "design": {"metal": "Au(111)", "substrate": "LiF(001)"}, "interface": "Au(111) on LiF(001) (rock salt structure)", "metal_structure": "fcc", "model": "A clean film on a clean face, at 0 K. It is strained to a common cell with at least six of its atoms to a layer, and never to a smaller one or a multiple of that, even where the two lattices match, so it usually meets the face at many different sites. The work of adhesion is the work to part them, or twice the metal's surface energy if that is less. The contact angle follows from it by the Young–Dupré equation.", "method": "r²SCAN+rVV10 with PAW, in the DFT code. The learned potential PET-MAD searched for the face's reconstruction and the film's placing, and DFT relaxed the lowest that it found, with the ceramic's lower half held and the film's outer layers rigid. There is no dipole correction. Each material's crystal, the ceramic's surface energy and the metal's were calculated once beforehand, and aren't among this design's timed runs. The crystals are from the DFT code, and a surface energy whose method isn't given above is from the DFT code.", "check_against_measurements": {"summary": "The work of adhesion was compared with published wetting, mostly read at second hand (Harding 1970, Ogino 1973, Li 1992, Gladkikh 2015, and others). Nearly all is of liquid drops, whose works were divided by 0.78, the median ratio of the liquids' measured tensions to the calculated surface energies. On 46 pairs, changes were 0.73 J/m² off, against 0.84 for predicting none, but changes of substrate alone were no better than predicting none, and Fe, Co and Ni on silica came out about 1 J/m² too low. So the least change is supported only for a change of metal. A single contact angle, fitted to all pairs, does better, at 0.60. Pairs that reacted in the laboratory were left out, though some are allowed here, such as Ti on MgO. The angle was not scored, and the height and the barrier are unchecked. Three pairs that were found later, on Y₂O₃ and BaTiO₃, were missed by 0.4 to 0.6 J/m², and leave those figures nearly as they are. Only 16 of the listed crystals were compared, so the rest are unchecked, as are films of Sb, Bi and compounds.", "properties": {"work of adhesion": {"bar": "missed, with an error in a change of 0.73 J/m² where at most 0.45 was allowed, and 73% of signs right where 80% were needed", "least_change_taken_as_resolved": "0.8 J/m²"}}, "failed": {"a work of adhesion's change between two substrates": "an error in a change of 0.68 J/m², against a bar of 0.45 and 0.60 for predicting no change"}}, "work_of_adhesion_J_per_m2": 0.4, "work_to_part_J_per_m2": 0.4, "work_to_part_before_sides_relax_J_per_m2": 0.41, "work_to_part_by_PET_MAD_J_per_m2": 0.12, "given_back_as_sides_relax_J_per_m2": {"film": 0.0, "ceramic": 0.0}, "contact_angle_degrees": 132, "metal_surface_energy_J_per_m2": 1.22, "ceramic_surface_energy_mean_of_both_faces_J_per_m2": 0.54, "first_layer_above_highest_ceramic_atom_angstrom": 2.98, "first_layer_to_nearest_ceramic_atom": {"Au–F": {"least_angstrom": 2.96, "mean_angstrom": 3.18, "film_atoms": 12, "film_atoms_near_the_least": 10, "near_means_within_angstrom": 0.35}, "Au–Li": {"least_angstrom": 3.1, "mean_angstrom": 3.25, "film_atoms": 12, "film_atoms_near_the_least": 11, "near_means_within_angstrom": 0.35}}, "in_the_top_angstrom_of_a_cell_of_the_bare_face": "1 F and 1 Li", "area_angstrom2": 86.8, "film_principal_strains": [0.0257, -0.031], "angle_as_laid_between_film_shortest_in_plane_bond_and_face_shortest_repeat_degrees": 14.0, "k_mesh": [3, 3, 1], "electron_barrier_with_HSE06_edges_eV": 7.11, "ceramic_HSE06_gap_on_its_mesh_eV": 11.78, "barrier_range_over_the_middle_atoms_eV": 0.02, "barrier_definition": "The bulk's HSE06 conduction edge, lined up on the electrostatic potential at the slab's middle atoms, less the slab's r²SCAN+rVV10 Fermi level. The range is the span of those atoms' line-ups. That span is between single sites of a thin, relaxed slab, and isn't the mean's error. In 173 test designs the innermost atoms alone moved the mean by at most about 0.25 eV.", "structure_relaxed_by_PET_MAD": {"cell_angstrom": [[2.81, 8.428, 0.0], [-8.428, 5.619, 0.0], [0.0, 0.0, 29.552]], "elements": ["F", "F", "F", "F", "F", "F", "F", "F", "F", "F", "F", "Li", "Li", "Li", "Li", "Li", "Li", "Li", "Li", "Li", "Li", "Li", "F", "F", "F", "F", "F", "F", "F", "F", "F", "F", "F", "Li", "Li", "Li", "Li", "Li", "Li", "Li", "Li", "Li", "Li", "Li", "F", "F", "F", "F", "F", "F", "F", "F", "F", "F", "F", "Li", "Li", "Li", "Li", "Li", "Li", "Li", "Li", "Li", "Li", "Li", "F", "F", "F", "F", "F", "F", "F", "F", "F", "F", "F", "Li", "Li", "Li", "Li", "Li", "Li", "Li", "Li", "Li", "Li", "Li", "F", "F", "F", "F", "F", "F", "F", "F", "F", "F", "F", "Li", "Li", "Li", "Li", "Li", "Li", "Li", "Li", "Li", "Li", "Li", "Au", "Au", "Au", "Au", "Au", "Au", "Au", "Au", "Au", "Au", "Au", "Au", "Au", "Au", "Au", "Au", "Au", "Au", "Au", "Au", "Au", "Au", "Au", "Au", "Au", "Au", "Au", "Au", "Au", "Au", "Au", "Au", "Au", "Au", "Au", "Au", "Au", "Au", "Au", "Au", "Au", "Au", "Au", "Au", "Au", "Au", "Au", "Au"], "positions_angstrom": [[-4.215, 7.026, 5.5], [-4.215, 9.835, 5.5], [-4.215, 12.645, 5.5], [-1.405, 4.216, 5.5], [-1.405, 7.026, 5.5], [-1.405, 9.835, 5.5], [-4.215, 4.216, 5.5], [-7.024, 7.026, 5.5], [1.404, 4.216, 5.5], [1.404, 7.026, 5.5], [-1.405, 1.407, 5.5], [-5.619, 5.622, 5.559], [-5.619, 8.431, 5.559], [-5.619, 11.241, 5.559], [-2.809, 2.812, 5.559], [-2.809, 5.622, 5.559], [-2.809, 8.431, 5.559], [-2.809, 11.241, 5.559], [0.0, 0.003, 5.559], [0.0, 2.812, 5.559], [0.0, 5.622, 5.559], [0.0, 8.431, 5.559], [-5.619, 5.621, 7.512], [-5.619, 8.43, 7.512], [-5.619, 11.24, 7.512], [-2.809, 2.812, 7.512], [-2.809, 5.621, 7.512], [-2.809, 8.43, 7.512], [-2.809, 11.24, 7.512], [0.0, 0.002, 7.512], [0.0, 2.812, 7.512], [0.0, 5.621, 7.512], [0.0, 8.43, 7.512], [-4.214, 7.026, 7.5], [-4.214, 9.835, 7.5], [-4.214, 12.645, 7.5], [-1.404, 4.216, 7.5], [-1.404, 7.026, 7.5], [-1.404, 9.835, 7.5], [-4.214, 4.216, 7.5], [-7.023, 7.026, 7.5], [1.405, 4.216, 7.5], [1.405, 7.026, 7.5], [-1.404, 1.407, 7.5], [-4.214, 7.024, 9.497], [-4.214, 9.833, 9.497], [-4.214, 12.643, 9.497], [-1.405, 4.214, 9.497], [-1.405, 7.024, 9.497], [-1.405, 9.833, 9.497], [-4.214, 4.214, 9.497], [-7.024, 7.024, 9.497], [1.405, 4.214, 9.497], [1.405, 7.024, 9.497], [-1.405, 1.405, 9.497], [-5.619, 5.619, 9.497], [-5.619, 8.428, 9.497], [-5.619, 11.238, 9.497], [-2.81, 2.81, 9.497], [-2.81, 5.619, 9.497], [-2.81, 8.428, 9.497], [-2.81, 11.238, 9.497], [0.0, 0.0, 9.497], [-0.0, 2.81, 9.497], [-0.0, 5.619, 9.497], [0.0, 8.428, 9.497], [-5.618, 5.62, 11.512], [-5.616, 8.431, 11.514], [-5.614, 11.236, 11.516], [-2.811, 2.813, 11.511], [-2.809, 5.625, 11.512], [-2.81, 8.434, 11.52], [-2.808, 11.237, 11.517], [2.81, 8.429, 11.512], [0.002, 2.812, 11.509], [0.002, 5.623, 11.512], [-0.003, 8.434, 11.515], [-4.219, 7.025, 11.495], [-4.216, 9.834, 11.493], [-4.215, 12.643, 11.497], [-1.406, 4.218, 11.496], [-1.408, 7.028, 11.496], [-1.408, 9.838, 11.493], [-4.216, 4.217, 11.496], [-7.028, 7.023, 11.496], [1.403, 4.214, 11.494], [1.403, 7.026, 11.497], [-1.407, 1.408, 11.496], [-4.221, 7.027, 13.552], [-4.213, 9.834, 13.572], [-4.207, 12.644, 13.546], [-1.404, 4.222, 13.536], [-1.409, 7.032, 13.547], [-1.404, 9.846, 13.566], [-4.21, 4.222, 13.546], [-7.027, 7.026, 13.542], [-7.023, 9.832, 13.545], [1.407, 7.028, 13.542], [-1.407, 1.415, 13.542], [-5.619, 5.619, 13.466], [-5.622, 8.426, 13.466], [-5.615, 11.234, 13.468], [-2.81, 2.819, 13.461], [-2.809, 5.626, 13.465], [-2.816, 8.433, 13.476], [-2.807, 11.241, 13.474], [2.808, 8.431, 13.467], [-0.002, 2.814, 13.461], [0.002, 5.623, 13.464], [-0.004, 8.438, 13.468], [-4.104, 9.608, 16.785], [-2.227, 7.494, 16.8], [-0.367, 5.381, 16.812], [-6.912, 8.911, 16.803], [-5.032, 6.804, 16.799], [-3.177, 4.68, 16.798], [-1.299, 2.57, 16.803], [-7.844, 6.1, 16.809], [-3.176, 12.414, 16.8], [-1.3, 10.301, 16.793], [0.579, 8.195, 16.813], [-5.982, 11.714, 16.816], [-4.383, 11.252, 19.255], [-2.512, 9.145, 19.248], [-0.638, 7.039, 19.261], [-7.194, 10.552, 19.263], [-5.317, 8.446, 19.25], [-3.446, 6.336, 19.254], [-1.577, 4.227, 19.257], [-8.128, 7.744, 19.257], [-6.252, 5.637, 19.254], [-4.385, 3.524, 19.25], [0.297, 9.848, 19.256], [-6.254, 13.364, 19.264], [-4.671, 12.895, 21.685], [-2.798, 10.788, 21.685], [-0.925, 8.681, 21.685], [0.948, 6.574, 21.685], [-5.607, 10.086, 21.685], [-3.734, 7.979, 21.685], [-1.861, 5.872, 21.685], [0.012, 3.764, 21.685], [-6.544, 7.276, 21.685], [-4.671, 5.169, 21.685], [-2.798, 3.062, 21.685], [-0.925, 0.955, 21.685], [-4.047, 9.618, 24.052], [-2.174, 7.51, 24.052], [-0.301, 5.403, 24.052], [-6.856, 8.915, 24.052], [-4.983, 6.808, 24.052], [-3.11, 4.701, 24.052], [-1.237, 2.594, 24.052], [-7.793, 6.106, 24.052], [-3.11, 12.427, 24.052], [-1.237, 10.32, 24.052], [0.636, 8.213, 24.052], [-5.92, 11.725, 24.052]]}, "structure_relaxed_by_DFT": {"cell_angstrom": [[2.81, 8.428, 0.0], [-8.428, 5.619, 0.0], [0.0, 0.0, 29.552]], "elements": ["F", "F", "F", "F", "F", "F", "F", "F", "F", "F", "F", "Li", "Li", "Li", "Li", "Li", "Li", "Li", "Li", "Li", "Li", "Li", "F", "F", "F", "F", "F", "F", "F", "F", "F", "F", "F", "Li", "Li", "Li", "Li", "Li", "Li", "Li", "Li", "Li", "Li", "Li", "F", "F", "F", "F", "F", "F", "F", "F", "F", "F", "F", "Li", "Li", "Li", "Li", "Li", "Li", "Li", "Li", "Li", "Li", "Li", "F", "F", "F", "F", "F", "F", "F", "F", "F", "F", "F", "Li", "Li", "Li", "Li", "Li", "Li", "Li", "Li", "Li", "Li", "Li", "F", "F", "F", "F", "F", "F", "F", "F", "F", "F", "F", "Li", "Li", "Li", "Li", "Li", "Li", "Li", "Li", "Li", "Li", "Li", "Au", "Au", "Au", "Au", "Au", "Au", "Au", "Au", "Au", "Au", "Au", "Au", "Au", "Au", "Au", "Au", "Au", "Au", "Au", "Au", "Au", "Au", "Au", "Au", "Au", "Au", "Au", "Au", "Au", "Au", "Au", "Au", "Au", "Au", "Au", "Au", "Au", "Au", "Au", "Au", "Au", "Au", "Au", "Au", "Au", "Au", "Au", "Au"], "positions_angstrom": [[-4.215, 7.026, 5.5], [-4.215, 9.835, 5.5], [-4.215, 12.645, 5.5], [-1.405, 4.216, 5.5], [-1.405, 7.026, 5.5], [-1.405, 9.835, 5.5], [-4.215, 4.216, 5.5], [-7.024, 7.026, 5.5], [1.404, 4.216, 5.5], [1.404, 7.026, 5.5], [-1.405, 1.407, 5.5], [-5.619, 5.622, 5.559], [-5.619, 8.431, 5.559], [-5.619, 11.241, 5.559], [-2.809, 2.812, 5.559], [-2.809, 5.622, 5.559], [-2.809, 8.431, 5.559], [-2.809, 11.241, 5.559], [0.0, 0.003, 5.559], [0.0, 2.812, 5.559], [0.0, 5.622, 5.559], [0.0, 8.431, 5.559], [-5.619, 5.621, 7.512], [-5.619, 8.43, 7.512], [-5.619, 11.24, 7.512], [-2.809, 2.812, 7.512], [-2.809, 5.621, 7.512], [-2.809, 8.43, 7.512], [-2.809, 11.24, 7.512], [0.0, 0.002, 7.512], [0.0, 2.812, 7.512], [0.0, 5.621, 7.512], [0.0, 8.43, 7.512], [-4.214, 7.026, 7.5], [-4.214, 9.835, 7.5], [-4.214, 12.645, 7.5], [-1.404, 4.216, 7.5], [-1.404, 7.026, 7.5], [-1.404, 9.835, 7.5], [-4.214, 4.216, 7.5], [-7.023, 7.026, 7.5], [1.405, 4.216, 7.5], [1.405, 7.026, 7.5], [-1.404, 1.407, 7.5], [-4.214, 7.024, 9.497], [-4.214, 9.833, 9.497], [-4.214, 12.643, 9.497], [-1.405, 4.214, 9.497], [-1.405, 7.024, 9.497], [-1.405, 9.833, 9.497], [-4.214, 4.214, 9.497], [-7.024, 7.024, 9.497], [1.405, 4.214, 9.497], [1.405, 7.024, 9.497], [-1.405, 1.405, 9.497], [-5.619, 5.619, 9.497], [-5.619, 8.428, 9.497], [-5.619, 11.238, 9.497], [-2.81, 2.81, 9.497], [-2.81, 5.619, 9.497], [-2.81, 8.428, 9.497], [-2.81, 11.238, 9.497], [0.0, 0.0, 9.497], [0.0, 2.81, 9.497], [0.0, 5.619, 9.497], [0.0, 8.428, 9.497], [-5.619, 5.618, 11.483], [-5.618, 8.428, 11.485], [-5.617, 11.234, 11.484], [-2.811, 2.811, 11.483], [-2.81, 5.622, 11.483], [-2.811, 8.431, 11.486], [-2.809, 11.236, 11.486], [2.808, 8.426, 11.482], [0.001, 2.809, 11.482], [0.001, 5.62, 11.482], [-0.003, 8.431, 11.483], [-4.216, 7.022, 11.487], [-4.214, 9.832, 11.484], [-4.213, 12.642, 11.486], [-1.404, 4.215, 11.488], [-1.406, 7.025, 11.485], [-1.404, 9.837, 11.485], [-4.212, 4.216, 11.488], [-7.025, 7.022, 11.488], [1.405, 4.211, 11.486], [1.405, 7.024, 11.485], [-1.405, 1.407, 11.487], [-4.219, 7.024, 13.487], [-4.212, 9.829, 13.496], [-4.21, 12.637, 13.482], [-1.401, 4.219, 13.478], [-1.409, 7.031, 13.482], [-1.406, 9.84, 13.493], [-4.21, 4.218, 13.484], [-7.028, 7.018, 13.481], [-7.02, 9.827, 13.484], [1.405, 7.022, 13.477], [-1.408, 1.408, 13.48], [-5.623, 5.614, 13.444], [-5.623, 8.421, 13.444], [-5.617, 11.233, 13.436], [-2.805, 2.818, 13.445], [-2.804, 5.625, 13.442], [-2.812, 8.43, 13.442], [-2.806, 11.24, 13.444], [2.802, 8.423, 13.438], [0.0, 2.808, 13.443], [0.006, 5.622, 13.435], [-0.004, 8.432, 13.436], [-4.14, 9.611, 16.449], [-2.262, 7.493, 16.472], [-0.404, 5.383, 16.499], [-6.949, 8.911, 16.468], [-5.068, 6.804, 16.465], [-3.214, 4.679, 16.475], [-1.333, 2.577, 16.474], [-7.877, 6.106, 16.487], [-3.211, 12.42, 16.469], [-1.333, 10.301, 16.454], [0.548, 8.199, 16.494], [-6.019, 11.719, 16.492], [-4.393, 11.254, 18.868], [-2.523, 9.148, 18.86], [-0.649, 7.042, 18.879], [-7.204, 10.552, 18.878], [-5.326, 8.45, 18.862], [-3.457, 6.338, 18.868], [-1.593, 4.226, 18.876], [-8.137, 7.75, 18.873], [-6.259, 5.641, 18.87], [-4.401, 3.522, 18.865], [0.285, 9.852, 18.871], [-6.26, 13.369, 18.881], [-4.649, 12.891, 21.23], [-2.776, 10.784, 21.23], [-0.903, 8.676, 21.23], [0.97, 6.569, 21.23], [-5.586, 10.081, 21.23], [-3.713, 7.974, 21.23], [-1.84, 5.867, 21.23], [0.033, 3.76, 21.23], [-6.522, 7.272, 21.23], [-4.649, 5.165, 21.23], [-2.776, 3.057, 21.23], [-0.903, 0.95, 21.23], [-4.025, 9.613, 23.597], [-2.152, 7.506, 23.597], [-0.279, 5.399, 23.597], [-6.835, 8.911, 23.597], [-4.962, 6.804, 23.597], [-3.089, 4.696, 23.597], [-1.216, 2.589, 23.597], [-7.771, 6.101, 23.597], [-3.089, 12.422, 23.597], [-1.216, 10.315, 23.597], [0.657, 8.208, 23.597], [-5.898, 11.72, 23.597]]}, "run_times": ["search of a film's placings with PET-MAD (158 atoms): 56 s on 16 vCPUs (AMD EPYC).", "r²SCAN+rVV10 relaxation of a slab, 5 runs (48 to 158 atoms): 62 to 550 s each on 16 vCPUs (AMD EPYC, Intel Xeon).", "r²SCAN+rVV10 relaxation of a joined cell (158 atoms): 1,081 s on 16 vCPUs (Intel Xeon).", "r²SCAN+rVV10 relaxation of a bare slab, 2 runs (110 atoms): 73 to 78 s each on 16 vCPUs (AMD EPYC).", "r²SCAN+rVV10 relaxation of a bare film in the DFT code, 2 runs (48 atoms): 88 to 493 s each on 16 vCPUs (AMD EPYC, Intel Xeon).", "r²SCAN+rVV10 single point of a crystal (2 atoms): 6 s on 16 vCPUs (Intel Xeon).", "HSE06 single point of a crystal (2 atoms): 11 s on 16 vCPUs (Intel Xeon).", "r²SCAN+rVV10 single point of a joined cell (158 atoms): 84 s on 16 vCPUs (AMD EPYC)."]}